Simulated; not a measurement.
{"material": "amorphous SiO₂/largely crystalline HfO₂ with an oxide layer of 75% Be and 25% Ga", "family": "dipole layers between amorphous silica and largely crystalline hafnia", "design": {"dopant": "Ga", "codopant": "Be", "share": 75}, "added_cations_1e14_per_cm2": {"Be": 5.44, "Ga": 1.81}, "method": "Learned potentials made this structure. NEP89 quenched the two films, and PET-MAD relaxed them, and then, with every mass set to 25 u, melted the middle of the stack at 5000 K, held it at 3200 K for 4.5 ps, cooled it to 1400 K in 9 ps and then to 100 K, and relaxed it. r²SCAN at 500 eV (PAW, Γ point, dipole correction) then relaxed it for up to 12 steps, towards 0.12 eV/Å. Atoms tagged 0 stayed where the potentials put them, and those tagged 2 moved as one body. The undoped stacks' and crystalline oxides' values were calculated beforehand in the DFT code, with the same PAW files. A threshold shift is the vacuum step of a blank, which is the same stack with a layer of HfO₂, less this stack's.", "check_against_measurements": "This method missed its check: for six elements, differences between mean shifts were 0.32 V off, where 0.25 was allowed and predicting no change gives 0.44. That supports a large change's direction, and not its size. The other quantities are unchecked. No measured shift was compared for Be. No measured shift was compared for Ga.", "limits": "There is no silicon channel, gate metal or fixed charge, and the layer was put at the interface by hand. The potentials have no explicit long-range electrostatics. PET-MAD's energies favour large dipoles more than r²SCAN's do, so it probably exaggerates differences between layers. The slab's free faces can set its gap. The melt's height is fixed by an assumed volume for each oxide, which the added thickness mostly repeats.", "note": "This is one small glass. Its step scatters from glass to glass by 0.6 to 1.2 V, depending on the layer, so only the mean of many is a prediction. A state's shares are as the DFT code divides it among the atoms, and another division would give other shares.", "zero_of_the_shifts": "The blank only adds HfO₂ to HfO₂, which should shift nothing, yet its vacuum step lies 0.26 ± 0.05 V from that of the stack with no layer, for an unknown cause. So the zero of these shifts is unsure by about that much, and those from the blank were mostly more negative than the measured ones.", "threshold_shift_of_all_cells_V": {"mean": 0.144, "standard_error": 0.078, "cells": 127, "mean_from_the_stack_with_no_layer": 0.412}, "r2SCAN": {"vacuum_step_hafnia_less_silica_eV": -3.357, "slab_gap_eV": 2.428, "highest_filled_state_shares": {"O": 0.94, "Si": 0.03, "Hf": 0.0, "Ga": 0.0, "Be": 0.03}, "lowest_empty_state_shares": {"O": 0.4, "Si": 0.0, "Hf": 0.6, "Ga": 0.0, "Be": 0.0}, "threshold_shift_V": 1.988, "largest_force_left_eV_per_angstrom": 0.061, "dopants": {"Be": {"effective_coordination_number": 3.0, "oxygen_bond_angstrom": 1.554, "share_of_its_oxygens_on_Si": 0.73, "share_of_its_oxygens_on_Hf": 0.27}, "Ga": {"effective_coordination_number": 3.89, "oxygen_bond_angstrom": 1.859, "share_of_its_oxygens_on_Si": 0.5, "share_of_its_oxygens_on_Hf": 0.5}}, "Si_O_Si_bridges": 39, "oxygens_on_one_Si": 18, "O_O_bonds": 0}, "structure_from_the_learned_potentials": {"cell_angstrom": [10.5, 10.5, 28.0], "elements": "O O Si O O O O Si Si O O Si O O O Si O O Si Si Si O O Si O O O Si O O Si Si O O O O O Si Si O O O Si Si O O Si O O Si O O O O O O O O O Si O Si Si O O O O Si Si O O Si Hf O O O Hf Hf O O O Hf O Hf O Hf Hf O O Hf Hf O O O O Hf O O O O Hf Hf O Hf Hf O O O O O O O O O Hf Hf Hf Hf O O O O O Hf O O Hf O O O O Hf O O O Hf Hf O O O Hf O O O O O Ga O O O Be O O Be Be O Be O Be Be Ga", "tags": "10001011101011000110110111110011001110110101000100010101111001010000100011221212111121222222212221121212211211221112122212211111111212221122122111111111111111111", "positions_angstrom": [[8.748, 6.172, 12.422], [0.514, 7.755, 8.087], [7.578, 5.099, 6.126], [5.448, 2.96, 7.48], [3.819, 10.139, 10.695], [6.96, 9.418, 5.908], [10.136, 8.238, 12.048], [7.553, 5.026, 12.465], [2.876, 0.398, 9.635], [1.35, 4.02, 5.541], [1.045, 10.3, 13.181], [0.034, 3.964, 6.526], [1.704, 1.191, 10.465], [5.734, 5.207, 15.683], [3.249, 5.728, 5.772], [6.077, 6.374, 8.379], [7.47, 6.648, 5.552], [9.926, 6.377, 9.941], [2.017, 2.409, 11.524], [3.808, 7.034, 6.536], [5.144, 6.433, 11.379], [6.105, 5.803, 12.524], [5.039, 7.69, 5.707], [9.684, 0.151, 15.585], [0.982, 5.951, 11.963], [1.048, 2.559, 12.811], [7.675, 2.582, 9.172], [4.767, 6.561, 15.694], [6.71, 7.757, 7.812], [0.316, 5.029, 7.717], [7.883, 1.016, 9.2], [4.517, 9.504, 11.98], [4.504, 6.445, 7.91], [2.979, 3.756, 7.613], [7.434, 4.051, 13.815], [5.828, 10.308, 12.4], [10.09, 4.78, 14.218], [4.164, 3.02, 8.437], [9.975, 6.691, 11.52], [9.702, 9.341, 14.611], [4.05, 3.232, 5.289], [1.977, 6.119, 9.503], [5.555, 2.891, 5.874], [0.273, 8.926, 13.386], [9.461, 0.794, 8.72], [3.743, 1.508, 8.845], [9.966, 0.881, 7.19], [7.756, 0.334, 10.674], [0.534, 10.145, 6.878], [2.902, 4.169, 6.021], [2.411, 9.718, 8.617], [5.968, 6.282, 9.983], [6.595, 4.036, 5.361], [5.827, 7.453, 16.678], [0.008, 2.388, 6.914], [7.748, 1.345, 13.174], [4.885, 7.985, 11.639], [3.656, 5.729, 11.5], [3.55, 9.515, 13.304], [0.559, 6.25, 8.728], [9.084, 4.483, 5.96], [6.887, 0.923, 11.916], [1.488, 8.949, 7.531], [4.572, 3.682, 9.845], [8.576, 0.774, 6.38], [6.12, 1.372, 5.698], [6.996, 5.216, 7.661], [7.029, 0.372, 6.634], [2.219, 5.354, 10.895], [2.605, 8.134, 6.645], [6.599, 0.377, 8.259], [6.583, 7.89, 6.188], [0.508, 3.105, 14.61], [0.375, 1.874, 18.699], [6.558, 5.476, 22.703], [1.639, 0.228, 20.897], [4.376, 3.791, 18.678], [2.75, 8.974, 21.179], [0.294, 5.299, 18.603], [9.416, 3.726, 20.699], [0.186, 9.022, 18.728], [1.797, 5.276, 17.113], [9.604, 1.664, 15.043], [9.556, 3.601, 18.464], [4.116, 1.978, 22.667], [1.744, 9.019, 17.302], [0.164, 0.224, 22.284], [4.169, 0.228, 20.703], [9.365, 1.977, 22.658], [2.753, 1.977, 21.188], [8.0, 5.475, 21.175], [9.363, 5.48, 22.654], [6.56, 8.97, 22.704], [3.174, 2.04, 19.12], [1.307, 1.976, 22.711], [5.415, 0.222, 22.288], [4.167, 3.724, 20.704], [0.453, 0.149, 16.715], [0.547, 3.501, 16.806], [6.886, 3.723, 20.896], [4.396, 7.199, 18.635], [5.413, 7.222, 22.282], [2.138, 1.742, 15.267], [5.414, 3.723, 22.289], [8.002, 1.974, 21.181], [8.315, 5.527, 19.072], [5.486, 8.978, 18.766], [1.636, 3.725, 20.898], [8.388, 7.316, 17.161], [5.922, 0.171, 16.92], [9.414, 7.224, 20.692], [6.886, 0.224, 20.894], [3.566, 6.521, 16.836], [2.906, 8.576, 18.915], [7.247, 5.634, 17.323], [0.161, 3.725, 22.287], [7.026, 9.039, 17.388], [2.75, 5.477, 21.181], [1.306, 5.478, 22.705], [9.418, 0.229, 20.696], [0.894, 7.18, 17.065], [4.164, 7.223, 20.697], [6.559, 1.972, 22.708], [1.919, 1.953, 17.342], [8.346, 1.932, 19.027], [3.033, 5.504, 19.053], [9.568, 0.287, 18.611], [5.528, 2.259, 18.034], [6.508, 2.51, 15.41], [3.111, 3.646, 17.171], [3.031, 0.221, 17.476], [0.161, 7.225, 22.279], [8.13, 9.181, 19.049], [1.633, 7.226, 20.887], [4.116, 8.973, 22.654], [8.0, 8.974, 21.173], [4.623, 0.419, 18.575], [8.529, 10.366, 16.736], [6.884, 7.224, 20.886], [1.308, 8.972, 22.704], [9.859, 7.121, 18.586], [9.365, 8.976, 22.649], [4.115, 5.478, 22.659], [3.548, 2.291, 11.998], [1.828, 3.822, 10.705], [5.631, 5.441, 18.551], [0.956, 5.935, 13.942], [4.151, 7.168, 14.397], [2.572, 9.204, 15.493], [1.314, 7.737, 13.94], [6.148, 1.717, 16.647], [1.974, 4.961, 15.099], [8.293, 4.058, 16.969], [6.392, 3.982, 14.961], [7.065, 3.183, 10.383], [6.105, 2.234, 11.303], [3.056, 8.276, 14.281], [7.776, 4.237, 11.14], [4.666, 2.748, 11.081], [7.564, 2.404, 14.185], [2.435, 0.204, 14.298]]}, "structure_after_r2SCAN": {"cell_angstrom": [10.5, 10.5, 28.0], "elements": "O O Si O O O O Si Si O O Si O O O Si O O Si Si Si O O Si O O O Si O O Si Si O O O O O Si Si O O O Si Si O O Si O O Si O O O O O O O O O Si O Si Si O O O O Si Si O O Si Hf O O O Hf Hf O O O Hf O Hf O Hf Hf O O Hf Hf O O O O Hf O O O O Hf Hf O Hf Hf O O O O O O O O O Hf Hf Hf Hf O O O O O Hf O O Hf O O O O Hf O O O Hf Hf O O O Hf O O O O O Ga O O O Be O O Be Be O Be O Be Be Ga", "tags": "10001011101011000110110111110011001110110101000100010101111001010000100011221212111121222222212221121212211211221112122212211111111212221122122111111111111111111", "positions_angstrom": [[8.878, 6.151, 12.494], [0.514, 7.755, 8.087], [7.578, 5.099, 6.126], [5.448, 2.96, 7.48], [3.935, 10.087, 10.637], [6.96, 9.418, 5.908], [10.336, 8.184, 12.112], [7.686, 5.009, 12.415], [2.933, 0.365, 9.63], [1.35, 4.02, 5.541], [1.257, 10.272, 13.22], [0.034, 3.964, 6.526], [1.79, 1.135, 10.52], [6.068, 5.18, 15.685], [3.249, 5.728, 5.772], [6.077, 6.374, 8.379], [7.47, 6.648, 5.552], [9.98, 6.38, 9.987], [2.148, 2.383, 11.516], [3.808, 7.034, 6.536], [5.246, 6.411, 11.369], [6.209, 5.727, 12.488], [5.039, 7.69, 5.707], [10.069, 0.053, 15.61], [1.088, 5.878, 11.968], [1.2, 2.565, 12.815], [7.679, 2.589, 9.129], [5.134, 6.55, 15.688], [6.71, 7.757, 7.812], [0.316, 5.029, 7.717], [7.888, 1.025, 9.162], [4.687, 9.495, 11.91], [4.504, 6.445, 7.91], [2.979, 3.756, 7.613], [7.596, 4.008, 13.75], [5.934, 10.366, 12.388], [10.365, 4.761, 14.343], [4.164, 3.02, 8.437], [10.097, 6.653, 11.564], [10.022, 9.216, 14.681], [4.05, 3.232, 5.289], [1.996, 6.102, 9.485], [5.555, 2.891, 5.874], [0.55, 8.859, 13.407], [9.461, 0.794, 8.72], [3.743, 1.508, 8.845], [9.966, 0.881, 7.19], [7.803, 0.342, 10.639], [0.534, 10.145, 6.878], [2.902, 4.169, 6.021], [2.411, 9.718, 8.617], [6.03, 6.224, 9.973], [6.595, 4.036, 5.361], [6.203, 7.411, 16.68], [0.008, 2.388, 6.914], [7.947, 1.308, 13.146], [5.113, 7.982, 11.625], [3.726, 5.783, 11.488], [3.743, 9.457, 13.245], [0.559, 6.25, 8.728], [9.084, 4.483, 5.96], [7.017, 0.955, 11.904], [1.488, 8.949, 7.531], [4.62, 3.659, 9.848], [8.576, 0.774, 6.38], [6.12, 1.372, 5.698], [6.996, 5.216, 7.661], [7.029, 0.372, 6.634], [2.311, 5.337, 10.857], [2.605, 8.134, 6.645], [6.599, 0.377, 8.259], [6.583, 7.89, 6.188], [0.773, 3.053, 14.633], [0.824, 1.777, 18.686], [7.046, 5.374, 22.695], [2.127, 0.126, 20.889], [4.795, 3.706, 18.656], [3.238, 8.873, 21.171], [0.716, 5.23, 18.598], [9.904, 3.624, 20.691], [0.654, 8.941, 18.747], [2.193, 5.206, 17.077], [9.97, 1.555, 15.077], [9.996, 3.516, 18.452], [4.604, 1.876, 22.66], [2.174, 8.93, 17.297], [0.652, 0.122, 22.276], [4.657, 0.126, 20.695], [9.853, 1.875, 22.651], [3.241, 1.875, 21.18], [8.488, 5.373, 21.168], [9.851, 5.378, 22.647], [7.048, 8.869, 22.696], [3.619, 1.954, 19.109], [1.795, 1.874, 22.703], [5.903, 0.12, 22.28], [4.655, 3.623, 20.696], [0.855, 0.045, 16.719], [0.951, 3.43, 16.825], [7.374, 3.621, 20.888], [4.848, 7.116, 18.626], [5.901, 7.121, 22.274], [2.458, 1.703, 15.236], [5.902, 3.622, 22.281], [8.49, 1.873, 21.173], [8.742, 5.436, 19.052], [5.958, 8.898, 18.789], [2.124, 3.624, 20.89], [8.789, 7.214, 17.135], [6.339, 0.086, 16.908], [9.902, 7.122, 20.684], [7.374, 0.122, 20.886], [3.946, 6.488, 16.846], [3.382, 8.51, 18.912], [7.674, 5.522, 17.29], [0.649, 3.623, 22.279], [7.452, 8.95, 17.385], [3.238, 5.375, 21.174], [1.794, 5.376, 22.697], [9.906, 0.127, 20.689], [1.286, 7.11, 17.059], [4.652, 7.121, 20.69], [7.047, 1.87, 22.7], [2.343, 1.88, 17.307], [8.801, 1.834, 19.041], [3.492, 5.414, 19.056], [10.022, 0.19, 18.606], [5.945, 2.176, 18.018], [6.748, 2.48, 15.388], [3.52, 3.579, 17.149], [3.454, 0.145, 17.453], [0.649, 7.123, 22.271], [8.609, 9.034, 19.043], [2.121, 7.124, 20.879], [4.604, 8.871, 22.646], [8.488, 8.872, 21.166], [5.048, 0.317, 18.549], [8.936, 10.296, 16.786], [7.372, 7.123, 20.878], [1.796, 8.87, 22.696], [10.272, 7.06, 18.557], [9.853, 8.874, 22.641], [4.602, 5.376, 22.651], [3.674, 2.24, 12.001], [1.972, 3.79, 10.695], [6.066, 5.344, 18.522], [1.226, 5.887, 13.94], [4.496, 7.172, 14.41], [2.892, 9.168, 15.465], [1.638, 7.682, 13.904], [6.52, 1.637, 16.626], [2.31, 4.942, 15.076], [8.698, 3.933, 16.976], [6.596, 3.945, 14.926], [7.196, 3.222, 10.364], [6.25, 2.312, 11.361], [3.347, 8.228, 14.249], [7.978, 4.257, 11.084], [4.784, 2.737, 11.075], [7.682, 2.401, 14.085], [2.711, 0.167, 14.25]]}, "run_times": ["melt and quench of 2 cells with the learned potential PET-MAD, 64 runs (161 atoms): 1,880 to 5,848 s each on 4 vCPUs (AMD EPYC, Intel Xeon).", "r²SCAN relaxation, 127 runs (161 atoms): 128 to 845 s each on 16 vCPUs (AMD EPYC, Intel Xeon).", "HSE06 single point, 4 runs (161 atoms): 317 to 617 s each on 16 vCPUs (AMD EPYC)."]}